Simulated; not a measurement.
{"formula": "Mg2In6Sn", "space_group": "C2/m", "property": "relaxed structure and formation energy", "method": {"name": "r²SCAN", "program": "dft", "known_error": "On alloys and other crystals with few anions or none in our tests, it missed measured formation enthalpies by 0.05 eV per atom and volumes by 1.5% on average. Its competing phases and elements may have used any of our builds. Put on one zero, their energies agreed within 0.13 meV per atom in nine of ten, but about one magnetic run in fifty ended in another state."}, "notes": ["The hull is built from a list of measured and predicted phases of these elements, in the same method. Most of those were relaxed by a learned potential and then loosely by DFT, which in a few left the potential's cell as it was.", "The states at the Fermi level are averaged over about 0.1 eV.", "A label such as In1 counts that element's sites, in the structure's order.", "The formation energy is relative to hcp Mg, tetragonal In and grey Sn.", "r²SCAN puts grey tin, the reference for Sn, about 0.1 eV per atom too far below white tin, the metal (against the real difference in Mehl et al., arXiv:2010.07168). So a metal's formation energy can be about 0.1 eV too high for each Sn atom, as our fit to measured intermetallics also finds, with a wide scatter. That changes its energy above the hull only where elemental Sn is a competing phase."], "values": {"formation_energy_eV_per_atom": -0.019, "energy_above_hull_meV_per_atom": 81, "cohesive_energy_eV_per_atom": 2.36, "band_gap_eV": 0.0, "states_at_fermi_level_per_eV_per_atom": 0.43, "unenhanced_sommerfeld_coefficient_mJ_per_K2_per_mol_of_atoms": 1.01, "density_g_per_cm3": 6.17, "volume_Å3_per_atom": 25.6, "magnetic_order": "none", "formation_energy_with_spin_orbit_eV_per_atom": -0.02, "band_gap_with_spin_orbit_eV": 0.0, "states_at_fermi_level_with_spin_orbit_per_eV_per_atom": 0.43, "dimensions_of_bonding": 3, "is_polar": false, "nearest_neighbours_Å": {"Mg–Sn": 3.01, "In–Sn": 3.1, "Mg–In": 3.11}, "neighbours": {"Mg": "2 Sn at 3.01 Å, 7 In (1 at 3.11, 4 at 3.13 and 2 at 3.31 Å) and 2 Mg at 3.28 Å", "In1": "2 Mg at 3.13 Å and 9 In at 3.28 to 3.55 Å", "In2": "1 Sn at 3.10 Å, 7 In at 3.14 to 3.32 Å and 2 Mg at 3.31 Å", "In3": "3 Mg (1 at 3.11 and 2 at 3.13 Å) and 9 In at 3.23 to 3.43 Å [cuboctahedron]", "Sn": "4 Mg at 3.01 Å, 2 In at 3.10 Å and 2 Sn at 3.28 Å"}, "lowest_mixture_of_other_formulas": [{"formula": "In", "space_group": "Cmce", "share_of_atoms": 0.667, "formation_energy_eV_per_atom": -0.019, "lies_below_the_elements_reference": true, "structure_is_by_analogy": true}, {"formula": "Mg2Sn", "space_group": "Fm-3m", "share_of_atoms": 0.333, "formation_energy_eV_per_atom": -0.26, "structure_is_from": "the Materials Project"}], "energy_above_that_mixture_meV_per_atom": 81}, "structure": {"cell": {"a": 14.317, "b": 3.281, "c": 11.174, "beta": 118.61}, "sites": [["Mg", "4i", 0.3808, 0, 0.7454], ["In", "4i", 0.0348, 0, 0.6752], ["In", "4i", 0.2448, 0, 0.1162], ["In", "4i", 0.3242, 0, 0.4395], ["Sn", "2a", 0, 0, 0]], "relaxed_in": "r²SCAN", "before_relaxation": {"source": "a calculated one from the Alexandria database", "space_group": "C2/m", "cell": {"a": 14.875, "b": 3.411, "c": 10.811, "beta": 119.97}, "sites": [["Mg", "4i", 0.3641, 0, 0.742], ["In", "4i", 0.0397, 0, 0.7095], ["In", "4i", 0.2396, 0, 0.1108], ["In", "4i", 0.3395, 0, 0.4477], ["Sn", "2a", 0, 0, 0]]}}, "notes_on_the_results": {"notes": ["DFT reaches this structure both by itself and after a learned potential has taken the relaxation's first steps. No distortion of lower symmetry was looked for, except any that an order of spins or orbitals brings, so the crystal may be unstable against one.", "The values with spin–orbit coupling rest on a further run, with no atom moved. All the others leave it out. The coupling's change in the states at the Fermi level is only rough, above all near a band's edge, since its tetrahedra aren't corrected for the bands' curvature.", "Another structure of this formula, one from Alexandria in space group P-1, lies 27 meV per atom below the crystal. That structure has a formation energy of −0.046 eV per atom and 25.3 Å³ per atom, and is listed with 9 atoms in its primitive cell. On its own mesh of k-points, that structure's gap is zero in r²SCAN.", "No moments survive from a start with parallel spins."]}, "run_times": {"relaxation_and_ground_state": ["The learned potential PET-MAD, first guess at the structure, which DFT may not use (9 atoms): 13 s on 4 vCPUs (AMD EPYC).", "r²SCAN single point, 3 runs (9 atoms): from 11 s (144 k-points, light settings) to 18 s (54 k-points, spin-polarised) on 4 vCPUs, summing to 44 s.", "r²SCAN single point, 2 runs (9 atoms): 8 s (144 k-points, spin-polarised, light settings) and 9 s (432 k-points) on 16 vCPUs (AMD EPYC).", "r²SCAN relaxation, 5 runs (9 atoms): from 6 s (81 k-points, 2 steps) to 29 s (432 k-points, 9 steps) on 16 vCPUs, summing to 83 s.", "r²SCAN single point with band energies (9 atoms, 225 k-points, bands at 277 k-points): 11 s on 16 vCPUs (AMD EPYC).", "r²SCAN single point with density of states (9 atoms, 108 k-points, 864-point k-mesh for the density of states): 11 s on 16 vCPUs (AMD EPYC).", "r²SCAN+SOC single point with density of states (9 atoms, 108 k-points, 864-point k-mesh for the density of states): 35 s on 16 vCPUs (AMD EPYC).", "Together these used 46 vCPU-minutes."]}}